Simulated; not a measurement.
{"material": "amorphous Si₀.₈Ti₀.₂O₂ on monolayer MoSe₂", "family": "amorphous insulators on monolayer channels", "design": {"channel": "MoSe2", "host": "Si", "guest": "Ti", "share": 0.2, "nitrogen": 0}, "what": "one periodic stack of amorphous Si₀.₈Ti₀.₂O₂ and monolayer MoSe₂, with two interfaces", "formula": "Mo12Ti9H8O94Se24Si36", "method": "A stack is periodic, with one perfect trigonal prismatic sheet of 12 formula units between the two faces of a film of the insulator. The film was melted and quenched alone by the learned potential PET-MAD, with every mass set to 25 u, and four hydrogens on each face, which extra anions balance (two H₂O in an oxide). Restraints kept it within 21 Å, the anions apart, and each hydrogen on an anion near its face. That potential, with D3's dispersion, laid the sheet on the film and set the stack's height. Then r²SCAN+rVV10 relaxed its atoms for up to about eight steps at Γ, and r²SCAN at one other k-point lined up the sheet and the film's middle by the potentials at their atoms. The insulator's edges are medians over 6 cells of the glass alone, which PET-MAD quenched and r²SCAN relaxed. They are from PBE0 with 1/ε∞ of exact exchange, in one snapshot of PET-MAD's zero-point and 300 K vibrations. The sheet is cut from the 2H crystal, as r²SCAN+rVV10 relaxes that. Its edges are the free sheet's in HSE06, each moved as spin–orbit coupling moves r²SCAN's. The code is our DFT code, but for the crystal, the spin–orbit shifts and the glass's ε∞, which are VASP's.", "check_against_measurements": {"summary": "This method failed its check, against 20 barriers for holes by photoemission on MoS₂ and WS₂ of one or more layers. A change of insulator was 1.31 eV off (root mean square), where 0.5 was allowed and predicting no change gives 1.28. The values were 1.0 eV off, and the worst, one each of TiO₂ and ZnO, 2.5 eV. Three changes of channel on silica were 0.95 eV off, against 0.57. Six conduction edges by internal photoemission were from 0.4 eV too low to 1.4 eV too high. These figures are from before hydrogen was tethered to the anions in the melt. The channel's gap, which the barrier for electrons subtracts, is unchecked, as are the density, the permittivity and the bonds.", "properties": {}}, "caveats": ["The barriers rest on the dipoles of the film's faces, which the potential and the assumed amount of hydrogen set, and the standard errors leave that out. The potential feels no long-range field, and nothing keeps a film unpolarised. So a stack's barriers are for the film's middle, between faces whose own can differ by 2 eV. An insulator that is grown on a sheet may meet it quite differently, and its screening of the sheet's gap isn't included.", "A stack has a gap if r²SCAN gives it over 0.3 eV at its one k-point. The others are averaged in, and the mean is unsound if they are the majority.", "By our own rule, a cell is partly crystallised if its cations' strongest Bragg peak is over half a perfect crystal's. Glassy ones have 0.15 to 0.4 of it, and some lie between.", "The hybrid's gaps of these glasses can miss those of real films by about 2 eV either way. Silica's is 9.9 eV against a measured 8.9 (Afanas'ev and Stesmans, 2000).", "The quick quench leaves defects in some films, such as molecules of water, or silicon with under four anions."], "this_stack": {"electron_barrier_ev": 0.839, "hole_barrier_ev": 5.119, "r2scan_gap_at_one_k_point_ev": 0.161}, "mean_of_all_stacks": {"electron_barrier_ev": 1.26, "hole_barrier_ev": 4.698, "percent_with_a_gap": 81.25}, "partly_crystallised": false, "strongest_bragg_peak_of_the_cations": 0.209, "closest_pair_across_without_hydrogen": {"atoms": "Se–O", "angstrom": 3.08}, "hydrogens_on_no_anion": 0, "oxygens_with_two_or_more_hydrogens": 0, "silicons_with_under_four_anions": 0, "quench_ps": 14.1, "structure_from_learned_potential": {"lattice_angstrom": [[11.46, 0.0, 0.0], [-5.73, 9.924, 0.0], [0.0, 0.0, 28.388]], "sites_fractional": [["Mo", 0.1804, 0.6644, 0.0603], ["Se", 0.8467, 0.3293, 0.0014], ["Se", 0.8451, 0.33, 0.1179], ["Mo", 0.3466, 0.9959, 0.0607], ["Se", 0.014, 0.6649, 0.0016], ["Se", 0.0131, 0.6621, 0.1179], ["Mo", 0.1801, 0.1629, 0.0606], ["Se", 0.8472, 0.8303, 0.002], ["Se", 0.8452, 0.83, 0.1183], ["Mo", 0.3466, 0.4963, 0.0604], ["Se", 0.0134, 0.1631, 0.0021], ["Se", 0.0127, 0.1631, 0.1188], ["Mo", 0.512, 0.8292, 0.0602], ["Se", 0.1798, 0.4975, 0.0031], ["Se", 0.1792, 0.4966, 0.1187], ["Mo", 0.5122, 0.3294, 0.0595], ["Se", 0.1801, 0.9954, 0.0031], ["Se", 0.1796, 0.9961, 0.1193], ["Mo", 0.6789, 0.6638, 0.0595], ["Se", 0.345, 0.3292, 0.0018], ["Se", 0.347, 0.3298, 0.1185], ["Mo", 0.8459, 0.9965, 0.0601], ["Se", 0.5115, 0.6629, 0.0015], ["Se", 0.513, 0.6632, 0.1185], ["Mo", 0.6789, 0.1627, 0.0597], ["Se", 0.3466, 0.8306, 0.0019], ["Se", 0.3461, 0.8292, 0.1188], ["Mo", 0.8467, 0.4969, 0.0594], ["Se", 0.5117, 0.1619, 0.0015], ["Se", 0.5137, 0.1642, 0.1181], ["Mo", 0.0131, 0.8296, 0.0607], ["Se", 0.6792, 0.4968, 0.0011], ["Se", 0.6797, 0.4976, 0.1166], ["Mo", 0.0126, 0.3295, 0.0604], ["Se", 0.679, 0.9954, 0.0016], ["Se", 0.6788, 0.9966, 0.1182], ["O", 0.9434, 0.076, 0.6091], ["O", 0.3336, 0.162, 0.5093], ["Si", 0.2936, 0.3018, 0.796], ["Si", 0.7994, 0.8809, 0.8487], ["O", 0.77, 0.985, 0.8179], ["Si", 0.2378, 0.018, 0.4836], ["O", 0.8292, 0.2937, 0.4734], ["O", 0.6316, 0.0509, 0.7575], ["O", 0.4805, 0.7762, 0.4466], ["O", 0.6503, 0.3225, 0.6923], ["Ti", 0.0426, 0.0474, 0.3274], ["Si", 0.261, 0.1799, 0.6994], ["Si", 0.2425, 0.0796, 0.8633], ["O", 0.6918, 0.0042, 0.5946], ["Si", 0.3904, 0.7979, 0.2622], ["Ti", 0.2521, 0.5968, 0.7009], ["O", 0.0427, 0.7137, 0.8068], ["O", 0.1569, 0.5885, 0.6487], ["O", 0.4613, 0.8142, 0.8691], ["O", 0.248, 0.3109, 0.5464], ["O", 0.7212, 0.5578, 0.3757], ["O", 0.4803, 0.9473, 0.2356], ["O", 0.4077, 0.8314, 0.3184], ["O", 0.0809, 0.9689, 0.494], ["O", 0.2863, 0.9208, 0.5077], ["Si", 0.6387, 0.4321, 0.4123], ["O", 0.4272, 0.2612, 0.5947], ["Si", 0.8489, 0.0794, 0.3942], ["O", 0.6882, 0.5063, 0.4632], ["O", 0.8479, 0.2189, 0.3878], ["O", 0.223, 0.1978, 0.7525], ["O", 0.3993, 0.7865, 0.5329], ["Si", 0.7145, 0.0885, 0.8072], ["Si", 0.4446, 0.9738, 0.3431], ["Si", 0.77, 0.3023, 0.6706], ["O", 0.1698, 0.5804, 0.8392], ["O", 0.1723, 0.0758, 0.5843], ["O", 0.8432, 0.9877, 0.5252], ["Si", 0.5487, 0.3564, 0.2521], ["O", 0.9611, 0.6545, 0.4683], ["O", 0.1625, 0.3926, 0.8978], ["O", 0.97, 0.4736, 0.406], ["O", 0.2214, 0.641, 0.4647], ["Si", 0.192, 0.9274, 0.3817], ["O", 0.7108, 0.9756, 0.4225], ["O", 0.1582, 0.1023, 0.9055], ["O", 0.1597, 0.7751, 0.3939], ["O", 0.2368, 0.7324, 0.2432], ["O", 0.2459, 0.0295, 0.6948], ["O", 0.2955, 0.4638, 0.7068], ["O", 0.6776, 0.8924, 0.7081], ["O", 0.6996, 0.4749, 0.6079], ["O", 0.8781, 0.9533, 0.8963], ["O", 0.3746, 0.5602, 0.5033], ["Ti", 0.2222, 0.3997, 0.4971], ["Si", 0.5094, 0.7197, 0.8415], ["O", 0.8762, 0.8188, 0.8182], ["Si", 0.836, 0.3308, 0.4178], ["O", 0.5473, 0.0089, 0.4858], ["Si", 0.0196, 0.8428, 0.7995], ["Si", 0.8402, 0.5603, 0.236], ["O", 0.5999, 0.3866, 0.3068], ["O", 0.5599, 0.613, 0.711], ["Si", 0.0686, 0.0617, 0.6253], ["Si", 0.2974, 0.2059, 0.5588], ["O", 0.6754, 0.231, 0.6189], ["Si", 0.8353, 0.5471, 0.5732], ["O", 0.9658, 0.637, 0.6059], ["O", 0.6973, 0.3299, 0.4058], ["O", 0.0762, 0.7398, 0.6847], ["O", 0.0419, 0.0116, 0.271], ["O", 0.6828, 0.456, 0.221], ["Si", 0.0237, 0.6033, 0.6522], ["O", 0.2325, 0.3529, 0.4376], ["Si", 0.8396, 0.0705, 0.5697], ["Si", 0.1692, 0.6869, 0.8006], ["O", 0.8178, 0.7777, 0.4616], ["Ti", 0.3194, 0.3484, 0.3824], ["O", 0.717, 0.1795, 0.2344], ["O", 0.501, 0.1999, 0.239], ["O", 0.4787, 0.36, 0.4037], ["Si", 0.4324, 0.4616, 0.7196], ["O", 0.6533, 0.7533, 0.8627], ["O", 0.5275, 0.7427, 0.7841], ["Ti", 0.9236, 0.9548, 0.4755], ["O", 0.4949, 0.9798, 0.3959], ["O", 0.2046, 0.2083, 0.35], ["O", 0.1347, 0.9718, 0.8272], ["O", 0.6334, 0.6303, 0.2996], ["O", 0.5954, 0.0752, 0.8418], ["O", 0.4336, 0.4232, 0.7743], ["O", 0.8709, 0.2198, 0.5578], ["O", 0.4409, 0.4092, 0.2464], ["O", 0.4755, 0.0218, 0.5751], ["Si", 0.7032, 0.5461, 0.3199], ["O", 0.8403, 0.241, 0.8071], ["Si", 0.6644, 0.0293, 0.7045], ["O", 0.1563, 0.1837, 0.6627], ["O", 0.561, 0.0942, 0.3118], ["Si", 0.093, 0.8877, 0.6934], ["Si", 0.818, 0.6451, 0.4805], ["O", 0.057, 0.92, 0.3646], ["Si", 0.9111, 0.3428, 0.5219], ["O", 0.9252, 0.4879, 0.2209], ["Si", 0.5612, 0.9372, 0.4374], ["O", 0.5498, 0.0057, 0.6653], ["O", 0.3699, 0.486, 0.3376], ["O", 0.326, 0.2261, 0.8375], ["O", 0.166, 0.6157, 0.7507], ["O", 0.4336, 0.6843, 0.2538], ["Si", 0.4284, 0.9385, 0.5253], ["O", 0.9603, 0.0834, 0.432], ["O", 0.7926, 0.18, 0.6891], ["O", 0.1967, 0.3613, 0.8121], ["O", 0.4152, 0.3254, 0.6886], ["O", 0.8431, 0.5915, 0.2922], ["Si", 0.5532, 0.7493, 0.7274], ["O", 0.4201, 0.7369, 0.7019], ["Ti", 0.5678, 0.3314, 0.6355], ["Si", 0.3695, 0.6913, 0.4865], ["O", 0.0697, 0.4068, 0.512], ["Si", 0.5624, 0.1034, 0.2548], ["O", 0.3038, 0.8366, 0.8045], ["O", 0.8098, 0.6407, 0.5381], ["O", 0.8626, 0.4379, 0.5479], ["O", 0.9041, 0.7047, 0.2091], ["O", 0.3927, 0.5675, 0.8533], ["O", 0.2591, 0.0246, 0.4278], ["Ti", 0.4233, 0.942, 0.8499], ["O", 0.0146, 0.9184, 0.6522], ["Si", 0.5957, 0.0605, 0.6117], ["O", 0.9062, 0.4479, 0.6683], ["Ti", 0.0812, 0.6352, 0.433], ["O", 0.3113, 0.9883, 0.3424], ["O", 0.0271, 0.8784, 0.7443], ["O", 0.3384, 0.0215, 0.8811], ["Ti", 0.4572, 0.5526, 0.2834], ["Si", 0.2291, 0.4805, 0.8507], ["O", 0.876, 0.0361, 0.344], ["H", 0.8742, 0.3911, 0.2246], ["H", 0.768, 0.1368, 0.243], ["H", 0.1922, 0.7837, 0.2477], ["H", 0.922, 0.7818, 0.2284], ["H", 0.1637, 0.4384, 0.9267], ["H", 0.9759, 0.0021, 0.8986], ["H", 0.9292, 0.2523, 0.8094], ["H", 0.1757, 0.1937, 0.9091]]}, "structure_after_r2scan": {"lattice_angstrom": [[11.46, 0.0, 0.0], [-5.73, 9.924, 0.0], [0.0, 0.0, 28.388]], "sites_fractional": [["Mo", 0.2753, 0.6863, 0.0635], ["Se", 0.942, 0.3515, 0.0046], ["Se", 0.9416, 0.3527, 0.1218], ["Mo", 0.4424, 0.0187, 0.0639], ["Se", 0.1093, 0.687, 0.0046], ["Se", 0.1073, 0.6843, 0.1216], ["Mo", 0.2761, 0.1855, 0.0641], ["Se", 0.9423, 0.8523, 0.0047], ["Se", 0.941, 0.852, 0.122], ["Mo", 0.4424, 0.5187, 0.0636], ["Se", 0.1098, 0.1863, 0.0058], ["Se", 0.1081, 0.1853, 0.1222], ["Mo", 0.6085, 0.8518, 0.0633], ["Se", 0.2761, 0.52, 0.0055], ["Se", 0.2756, 0.5197, 0.1222], ["Mo", 0.6087, 0.3518, 0.063], ["Se", 0.2761, 0.0189, 0.0057], ["Se", 0.2752, 0.0179, 0.1227], ["Mo", 0.7754, 0.6859, 0.0629], ["Se", 0.4413, 0.3516, 0.005], ["Se", 0.4433, 0.3526, 0.1222], ["Mo", 0.9414, 0.0183, 0.0633], ["Se", 0.608, 0.6852, 0.0046], ["Se", 0.6093, 0.6854, 0.122], ["Mo", 0.7754, 0.1852, 0.0633], ["Se", 0.442, 0.8528, 0.0048], ["Se", 0.4424, 0.8516, 0.122], ["Mo", 0.9423, 0.5188, 0.0625], ["Se", 0.6082, 0.1845, 0.0048], ["Se", 0.6096, 0.186, 0.122], ["Mo", 0.1081, 0.8521, 0.0636], ["Se", 0.775, 0.5187, 0.0042], ["Se", 0.7764, 0.5191, 0.1207], ["Mo", 0.1087, 0.3528, 0.0636], ["Se", 0.7748, 0.0184, 0.0047], ["Se", 0.7749, 0.0185, 0.122], ["O", 0.9148, 0.0665, 0.609], ["O", 0.3056, 0.1556, 0.5072], ["Si", 0.2584, 0.2806, 0.7973], ["Si", 0.7679, 0.8574, 0.8457], ["O", 0.7388, 0.9614, 0.8146], ["Si", 0.207, 0.0101, 0.4828], ["O", 0.7943, 0.2726, 0.4717], ["O", 0.6018, 0.0319, 0.7545], ["O", 0.4309, 0.7687, 0.441], ["O", 0.6195, 0.3066, 0.69], ["Ti", 0.0128, 0.0445, 0.3279], ["Si", 0.2309, 0.1631, 0.6997], ["Si", 0.2095, 0.0527, 0.8625], ["O", 0.6655, 0.9963, 0.5913], ["Si", 0.404, 0.8305, 0.2536], ["Ti", 0.2217, 0.5774, 0.6972], ["O", 0.0152, 0.6968, 0.8022], ["O", 0.126, 0.5688, 0.6448], ["O", 0.4311, 0.7932, 0.8669], ["O", 0.2222, 0.3075, 0.5421], ["O", 0.7004, 0.5646, 0.3829], ["O", 0.5049, 0.9875, 0.2344], ["O", 0.3793, 0.849, 0.309], ["O", 0.0504, 0.9675, 0.4904], ["O", 0.2489, 0.9123, 0.5103], ["Si", 0.6045, 0.4304, 0.4142], ["O", 0.3972, 0.2554, 0.5932], ["Si", 0.8054, 0.0707, 0.3903], ["O", 0.6416, 0.4974, 0.467], ["O", 0.7999, 0.208, 0.3839], ["O", 0.1914, 0.1779, 0.7529], ["O", 0.3686, 0.7803, 0.53], ["Si", 0.6869, 0.0674, 0.804], ["Si", 0.4029, 0.9808, 0.3378], ["Si", 0.7405, 0.2872, 0.6687], ["O", 0.1418, 0.5654, 0.8346], ["O", 0.1437, 0.0722, 0.5819], ["O", 0.8219, 0.9886, 0.5232], ["Si", 0.5874, 0.4053, 0.2504], ["O", 0.9159, 0.6471, 0.4644], ["O", 0.1255, 0.386, 0.8976], ["O", 0.9324, 0.4609, 0.4061], ["O", 0.1764, 0.6428, 0.4655], ["Si", 0.1531, 0.9197, 0.3816], ["O", 0.6633, 0.9626, 0.4154], ["O", 0.1148, 0.0477, 0.9057], ["O", 0.1138, 0.7632, 0.3892], ["O", 0.2684, 0.7615, 0.2224], ["O", 0.2177, 0.014, 0.6931], ["O", 0.2633, 0.4445, 0.7072], ["O", 0.6455, 0.8731, 0.705], ["O", 0.6723, 0.461, 0.6056], ["O", 0.8441, 0.928, 0.8934], ["O", 0.3352, 0.5551, 0.4975], ["Ti", 0.1918, 0.39, 0.4911], ["Si", 0.477, 0.698, 0.839], ["O", 0.8462, 0.7979, 0.8146], ["Si", 0.7965, 0.3194, 0.4172], ["O", 0.5059, 0.0009, 0.4808], ["Si", 0.9903, 0.8247, 0.7959], ["Si", 0.8847, 0.5992, 0.253], ["O", 0.6151, 0.4184, 0.3073], ["O", 0.5279, 0.5927, 0.7108], ["Si", 0.0407, 0.0514, 0.6239], ["Si", 0.2691, 0.2017, 0.5563], ["O", 0.6474, 0.2187, 0.617], ["Si", 0.8069, 0.5367, 0.5705], ["O", 0.9375, 0.6211, 0.6036], ["O", 0.6606, 0.3261, 0.409], ["O", 0.0499, 0.7257, 0.6814], ["O", 0.0161, 0.9888, 0.2747], ["O", 0.7339, 0.515, 0.2281], ["Si", 0.9953, 0.5874, 0.6498], ["O", 0.2049, 0.355, 0.4305], ["Si", 0.816, 0.0668, 0.5686], ["Si", 0.1425, 0.6715, 0.7963], ["O", 0.7754, 0.7719, 0.4629], ["Ti", 0.2953, 0.3552, 0.3748], ["O", 0.7372, 0.2117, 0.256], ["O", 0.5405, 0.2506, 0.2345], ["O", 0.4479, 0.3607, 0.4002], ["Si", 0.3996, 0.4422, 0.7206], ["O", 0.6214, 0.7284, 0.858], ["O", 0.4918, 0.7241, 0.7814], ["Ti", 0.8915, 0.95, 0.472], ["O", 0.4496, 0.9748, 0.3907], ["O", 0.1771, 0.2103, 0.3452], ["O", 0.1063, 0.9527, 0.8234], ["O", 0.6357, 0.6584, 0.3073], ["O", 0.5692, 0.0553, 0.8388], ["O", 0.399, 0.4023, 0.7753], ["O", 0.8503, 0.2183, 0.5581], ["O", 0.4804, 0.4585, 0.2418], ["O", 0.4489, 0.0148, 0.5724], ["Si", 0.7059, 0.5739, 0.3266], ["O", 0.8141, 0.2186, 0.8012], ["Si", 0.6341, 0.0112, 0.7014], ["O", 0.1264, 0.1683, 0.6631], ["O", 0.5177, 0.1145, 0.3118], ["Si", 0.0649, 0.8727, 0.6904], ["Si", 0.7758, 0.6382, 0.4808], ["O", 0.0204, 0.9283, 0.373], ["Si", 0.8819, 0.3322, 0.5188], ["O", 0.9523, 0.5048, 0.2512], ["Si", 0.5152, 0.9295, 0.4313], ["O", 0.5201, 0.9898, 0.6622], ["O", 0.358, 0.4926, 0.3301], ["O", 0.2871, 0.2037, 0.8393], ["O", 0.1359, 0.5992, 0.7462], ["O", 0.4606, 0.7248, 0.2528], ["Si", 0.395, 0.9313, 0.5229], ["O", 0.9147, 0.0781, 0.4296], ["O", 0.7616, 0.1631, 0.6863], ["O", 0.161, 0.3401, 0.8125], ["O", 0.3842, 0.3074, 0.6894], ["O", 0.8569, 0.6342, 0.3066], ["Si", 0.5207, 0.7303, 0.7251], ["O", 0.3894, 0.7181, 0.6981], ["Ti", 0.539, 0.32, 0.6335], ["Si", 0.3267, 0.6859, 0.483], ["O", 0.0393, 0.3964, 0.5062], ["Si", 0.5728, 0.1384, 0.258], ["O", 0.2788, 0.8197, 0.7996], ["O", 0.7818, 0.6366, 0.5384], ["O", 0.8336, 0.4308, 0.5423], ["O", 0.9919, 0.7419, 0.2292], ["O", 0.3601, 0.5465, 0.8509], ["O", 0.2338, 0.0092, 0.4279], ["Ti", 0.3969, 0.9221, 0.8464], ["O", 0.9889, 0.9054, 0.6486], ["Si", 0.5676, 0.0492, 0.6091], ["O", 0.8759, 0.4334, 0.6669], ["Ti", 0.0371, 0.6277, 0.4303], ["O", 0.2627, 0.9825, 0.3395], ["O", 0.9964, 0.8616, 0.7407], ["O", 0.3126, 0.0007, 0.8769], ["Ti", 0.47, 0.5839, 0.2811], ["Si", 0.1964, 0.4637, 0.8498], ["O", 0.8445, 0.0355, 0.3404], ["H", 0.8907, 0.4084, 0.2522], ["H", 0.7755, 0.1616, 0.2699], ["H", 0.1923, 0.7749, 0.2273], ["H", 0.9933, 0.822, 0.242], ["H", 0.1318, 0.4337, 0.9262], ["H", 0.9411, 0.9685, 0.898], ["H", 0.9012, 0.2339, 0.8106], ["H", 0.1438, 0.1105, 0.9319]]}, "definitions": "The barrier for holes is the channel's valence edge less the insulator's, and that for electrons is the insulator's conduction edge less the channel's. By our own rule, the glass's valence edge passes over one filled level for every 20 anions, which in oxides usually puts it 0.2 to 0.7 eV under the highest, and with nitrogen can put it further. Its conduction edge passes over up to as many empty levels that are spread over fewer than ten atoms.", "run_times": ["r²SCAN and HSE06 on the channel in our DFT code, 2 runs (3 to 12 atoms): 10 to 58 s each on 16 vCPUs (AMD EPYC).", "melt, quench and vibrations of the glass with PET-MAD, 6 runs (120 atoms): 1,881 to 2,859 s each on 4 vCPUs (AMD EPYC).", "r²SCAN relaxation of the glass in our DFT code, 6 runs (120 atoms): 203 to 392 s each on 16 vCPUs (AMD EPYC).", "levels of the glass in our DFT code, once with HSE06 and twice with dielectric-dependent PBE0, 6 runs (120 atoms): 291 to 526 s each on 16 vCPUs (AMD EPYC, Intel Xeon).", "melt and quench of the film with PET-MAD, 16 runs (147 atoms): 1,664 to 4,268 s each on 4 vCPUs (AMD EPYC).", "relaxation of the sheet on the film with PET-MAD and D3, 16 runs (183 atoms): 338 to 1,310 s each on 4 vCPUs (AMD EPYC).", "r²SCAN+rVV10 relaxation of the stack in our DFT code, 16 runs (183 atoms): 90 to 190 s each on 16 vCPUs (AMD EPYC, Intel Xeon)."]}